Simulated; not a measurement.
{"formula": "HgCd2Te3", "space_group": "Cc", "property": "electronic permittivity and Born charges", "method": {"name": "HSE06 perturbation theory, with the ions held, on the structure from r²SCAN+rVV10", "program": "dft", "known_error": "In our tests of HSE06 on 19 crystals without moments, the electronic permittivity was typically 2% from the measured one, and at worst 35% too low."}, "notes": ["Those differ slightly, which adds to the error of any difference between the runs, and can by itself fail a check.", "The structure's stability wasn't tested in HSE06.", "The remaining notes are on the crystal's structure and ground state.", "The ground state's two gaps alone don't show whether spin–orbit coupling has inverted the bands.", "Without spin–orbit coupling, a narrow gap in r²SCAN+rVV10 of a compound of Sb, Te, Hg or Tl can be too wide as well as too narrow.", "With spin–orbit coupling a gap in r²SCAN+rVV10 is usually too narrow, unless the bands are inverted, so it needn't be nearer the real one than the gap without."], "caution": "Some of these results are doubtful; see the notes after them.", "values": {"electronic_permittivity": null, "refractive_index": null, "principal_refractive_indices": null, "birefringence": null, "reflectance_below_the_gap": null, "electronic_polarisability_Å3_per_formula_unit": null, "electronic_permittivity_tensor": null, "born_charges_e": null}, "structure": {"cell": {"a": 7.985, "b": 13.828, "c": 7.989, "beta": 109.52}, "sites": [["Hg", "4a", 0, 0.0832, 0], ["Cd", "4a", -0.0007, 0.4168, 0.0005], ["Cd", "4a", 0.0005, 0.25, 0.5005], ["Te", "4a", 0.3751, 0.2497, 0.6261], ["Te", "4a", 0.3744, 0.4164, 0.1247], ["Te", "4a", 0.3759, 0.0835, 0.126]], "relaxed_in": "r²SCAN+rVV10", "starting_structure": "a calculated one from the Alexandria database"}, "ground_state": {"method": "r²SCAN+rVV10", "program": "dft", "energy_above_hull_meV_per_atom": 4, "magnetic_order": "none"}, "notes_on_the_results": {"notes": ["The numbers that follow are only as calculated, and are too unsure to count as results. The response to a field didn't converge with the k-points of our usual mesh, and no finer one was run.", "Electronic permittivity ε∞, with the ions held: 7.82 along b, and from 7.76 to 7.98 in the plane of a and c, with a mean of 7.85. Well below the gap and above the vibrations, the mean gives a refractive index of 2.803, and the birefringence is 0.039.", "Born charges in e, as means over directions: Hg +2.75, Cd1 +2.26, Cd2 +2.26, Te1 −2.40, Te2 −2.48, Te3 −2.40.", "Where the gap without exact exchange is narrow or closed, as it is here, HSE06's electronic permittivity can be far off.", "Spin–orbit coupling may invert the bands, and these values, which leave it out, could then be far off."]}, "run_times": {"this_property": ["HSE06 single point (12 atoms, 3×3×3 k-mesh): 71 s on 16 vCPUs (AMD EPYC).", "HSE06 DFPT permittivity and Born charges with their ground state (12 atoms, 3×3×3 k-mesh): 25 min on 32 vCPUs (AMD EPYC).", "r²SCAN DFPT permittivity and Born charges with their ground state (12 atoms, 3×3×3 k-mesh): 2.7 min on 16 vCPUs (AMD EPYC).", "r²SCAN DFPT permittivity and Born charges with their ground state (12 atoms, 96 k-points, further k-points of its own for the field's response): 4.5 min on 16 vCPUs (AMD EPYC).", "Together these used 16 vCPU-hours."]}}